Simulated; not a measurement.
{"formula": "LaPt3Cu2", "space_group": "P6/mmm", "property": "optical response and colour of a metal", "method": {"name": "r²SCAN", "program": "dft", "known_error": "In our tests on 21 metals, its reflectance near 633 nm missed the measured one by 4 percentage points in the median, but by 19 to 28 in copper, TiN and AuAl₂, and in an earlier test by 38 in VN."}, "notes": ["The spectrum is that of independent particles, without local fields or spin–orbit coupling. The free electrons' damping isn't calculated, but taken as 0.1 eV. The transitions between bands are smeared by 0.1 eV, and their lifetimes, which would smooth peaks and dips, are left out.", "A reflectance is a flat surface's at normal incidence, and the colour is that of its mirror reflection in daylight. They and ε are means over polarisations. The film is free-standing and has that mean ε, and the sunlight is AM1.5G. The sphere is far smaller than the wavelength, and a value for a range is a mean over photon energy.", "r²SCAN puts the filled d bands of Cu too high, so any transitions from them begin too low, in a true metal by some tenths of an eV. r²SCAN misplaces the f levels of La, so the transitions from or to them are unreliable.", "The lowest plasmon is taken as the first energy at which ε₁ rises through zero with an ε₂ under 2, or under 5 if that zero is sharp."], "structure": {"cell": {"a": 5.431, "c": 4.071}, "sites": [["La", "1a", 0, 0, 0], ["Pt", "3g", 0.5, 0, 0.5], ["Cu", "2c", "1/3", "2/3", 0]], "relaxed_in": "r²SCAN", "starting_structure": "a calculated one from the Open Quantum Materials Database"}, "values": {"unscreened_plasma_energy_of_free_electrons_eV": 4.42, "least_unscreened_plasma_energy_over_polarisations_eV": 3.94, "polarisation_of_plasmon_and_onset": "along c", "lowest_plasmon_eV": null, "interband_onset_eV": null, "reflectance_percent": {"450 nm": 55, "550 nm": 61, "633 nm": 61, "650 nm": 61}, "permittivity_at_633_nm": {"ε1": -4.4, "ε2": 25}, "interband_ε2": {"0.5 eV": 23, "0.75 eV": 24, "1 eV": 32, "1.25 eV": 41, "1.5 eV": 32, "2 eV": 24, "3 eV": 12, "5 eV": 5.7}, "plasmonic_quality_−ε1/ε2_at_633_nm": 0.18, "colour_CIELAB": {"L*": 82, "a*": -1, "b*": 4, "C*": 4}, "sunlight_absorbed_by_an_opaque_piece_percent": 40, "daylight_through_a_10_nm_film_percent": 21, "width_of_hyperbolic_range_eV": 0.0, "absorption_of_a_small_sphere_in_water_um2_per_um3": {"400 to 700 nm": 16, "700 to 1350 nm": 4.0}, "mean_interband_ε2_from_800_to_2500_nm": 31}, "ground_state": {"method": "r²SCAN", "program": "dft", "energy_above_hull_meV_per_atom": 0, "magnetic_order": "none"}, "notes_on_the_results": {"notes": ["The free electrons' plasma energy is 4.42 eV (3.9 across c and 5.2 along c). The plasmon is given for light polarised along c, where the crystal conducts best. That polarisation's ε₁ first rises through zero at 0.80 eV, but with an ε₂ of 31 that is too damped to count as a plasmon. That polarisation has no plasmon up to 24 eV.", "Up to 8 eV, the mean ε₂ of the transitions between bands has local peaks of 41 at 1.2 eV and 6.1 at 6.9 eV. For light polarised along c, the ε₂ of the transitions between bands is already over 1 at 0.3 eV, the lowest energy that is looked at, so no onset is given.", "At 633 nm, by axis, ε is 2.8 + 24i across c and −19 + 26i along c. Depending on the polarisation, it reflects 55% across c and 73% along c, a contrast of 18 points.", "The absorption of a small sphere of it in water has no strong, clear peak between 0.5 and 5 eV, but rises to 84 μm² per μm³ by 5 eV. The sphere's plasmon needs ε₁ near −3.5 and a small ε₂.", "From 1.50 eV to 2.14 eV, ε₁ is negative for one polarisation and positive for another, and that is the widest of several such stretches. But to count as hyperbolic it has to be larger in size than ε₂ in both, and no such range is 0.05 eV wide. Within that stretch it comes nearest at 1.76 eV, where ε is 3.5 + 25i across c and −11 + 40i along c."]}, "run_times": {"this_property": ["r²SCAN single point with independent-particle optics (6 atoms, 704 k-points, 113 bands, k·p interpolation between the k-points): 65 s on 4 vCPUs (AMD EPYC)."]}}